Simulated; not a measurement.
{"formula": "CdCr2O4", "space_group": "Fd-3m", "property": "the electronic and static permittivities, Born charges and optical vibrations at Γ", "method": {"name": "the dielectric response, starting from the crystal as relaxed in r²SCAN0", "program": "our DFT code", "run_in": "r²SCAN, with HSE06's ε∞", "as_run": ["A magnet's response isn't set up here in r²SCAN0, so the crystal was relaxed again in r²SCAN. Its cell is then 1.7% larger, and its gap on the k-mesh is 2.10 eV."], "in_general": "Perturbation theory gives the electronic permittivity and, except in most magnets, the Born charges. Where it can't take the ground state's functional, another stands in. Harmonic vibrations give the ions' part. Against measurements, r²SCAN's electronic permittivity was typically 5% off (HSE06's 2%), at worst 31% high or 66% low, and the top frequency 3%. Across 120 crystals, r²SCAN's static permittivity was typically 4% off below 20, and 21% above. Our DFT code gives the electrons' response and force constants. A repeat uses VASP. Our own scripts take slopes where runs give only forces or Berry phases, impose symmetry and sum rules, find the modes, and apply Gonze and Lee's formulas.", "caveats": ["Our DFT code calculated the vibrations at Γ and the Born charges in r²SCAN, from the forces and the Berry phases with atoms moved, for the relaxed crystal, in its magnetic order. Perturbation theory here doesn't take that functional with spin, so the electronic permittivity is HSE06's, on the same structure. In our tests HSE06's electronic permittivity was 5% below the measured one in MnO, and 7 to 25% below PBEsol+U's in four oxides."]}, "notes": ["A magnet's response isn't set up here in r²SCAN0, so the crystal was relaxed again in r²SCAN. Its cell is then 1.7% larger, and its gap on the k-mesh is 2.10 eV.", "Our DFT code calculated the vibrations at Γ and the Born charges in r²SCAN, from the forces and the Berry phases with atoms moved, for the relaxed crystal, in its magnetic order. Perturbation theory here doesn't take that functional with spin, so the electronic permittivity is HSE06's, on the same structure. In our tests HSE06's electronic permittivity was 5% below the measured one in MnO, and 7 to 25% below PBEsol+U's in four oxides."], "structure": {"origin_choice": 2, "cell": {"a": 8.567}, "sites": [["Cd", "8a", 0.125, 0.125, 0.125], ["Cr", "16d", 0.5, 0.5, 0.5], ["O", "32e", 0.2685, 0.2685, 0.2685]], "relaxed_in": "r²SCAN0", "starting_structure": "a measured one from the Crystallography Open Database"}, "values": {"electronic_permittivity": "4.46 (in HSE06, on the structure from r²SCAN)", "static_permittivity": 10.1, "refractive_index": "2.112 (in HSE06, on the structure from r²SCAN)", "birefringence": "0 (in HSE06, on the structure from r²SCAN)", "lowest_optical_vibration_at_Γ_in_cm⁻¹": "131 (in r²SCAN)", "highest_vibration_at_Γ_without_the_longitudinal_shift_in_cm⁻¹": "692 (in r²SCAN)", "highest_vibration_at_Γ_with_the_longitudinal_shift_in_cm⁻¹": 692}, "notes_on_the_results": {"notes": ["Electronic permittivity ε∞, with the ions held: 4.46. Well below the gap and above the vibrations, the mean gives a refractive index of 2.112.", "Born charges in e, as means over directions: Cd +2.39, Cr +3.12 (principal values +2.37, +2.37 and +4.63), O −2.16.", "Static permittivity, with the ions free and the cell held: 10.1. Of the 5.62 that the ions add to the mean, 3.30 comes from the vibration at 452 cm⁻¹ (kinetic energy 67% O and 33% Cr), 0.98 from that at 370 cm⁻¹ (86% Cr) and 0.83 from that at 154 cm⁻¹ (53% Cd, 31% Cr and 16% O). The polar vibrations' mean frequency, weighted by what each adds and taken over inverse squares, is 307 cm⁻¹.", "Optical vibrations at Γ, without the longitudinal shift, in cm⁻¹: 131 (×3), 154* (×3), 199 (×3), 313 (×2), 370* (×3), 397 (×3), 412 (×3), 442 (×2), 452* (×3), 460 (×2), 471, 488 (×3), 593 (×3), 595* (×3), 666, 692. Those marked * are infrared-active. The lowest one's kinetic energy is 97% Cd, and the highest one's 100% O. With the field that a long polar wave brings, the polar vibrations reach 688 cm⁻¹ at most, so the highest frequency is still the 692 of one that isn't polar.", "For comparison, the crystal was relaxed again and calculated wholly in PBEsol, with a U of 2.8 eV on Cr. Its volume there is 0.4% smaller. That gives a mean electronic permittivity of 5.53 and a static one of 10.6, with the lowest vibration at 128 cm⁻¹."]}, "run_times": {"this_calculation": ["Our DFT code, r²SCAN relaxation (14 atoms, 4×4×4 k-mesh, spin-polarised, 4 steps): 34 s on 4 vCPUs (Intel Xeon).", "Our DFT code, r²SCAN single point (14 atoms, 6×6×6 k-mesh, spin-polarised): 21 s on 4 vCPUs (Intel Xeon).", "Our DFT code, r²SCAN single point with band energies, 3 runs (14 atoms, 6×6×6 k-mesh, spin-polarised): from 24 s (bands at 6 k-points) to 32 s (bands at 18 k-points) on 4 vCPUs (Intel Xeon), summing to 87 s.", "Our DFT code, r²SCAN finite-difference Γ-point phonons with their ground state (14 atoms, 5×5×5 k-mesh, spin-polarised): 32 s on 16 vCPUs (AMD EPYC).", "Our DFT code, r²SCAN single point with Berry-phase polarisation, 5 runs (14 atoms, 5×5×5 k-mesh, spin-polarised): 45 s to 2.5 min each on 4 vCPUs (Intel Xeon), summing to 9.9 min.", "Our DFT code, HSE06 single point (14 atoms, 3×3×3 k-mesh, spin-polarised): 16 s on 16 vCPUs (AMD EPYC).", "Our DFT code, HSE06 DFPT permittivity and Born charges with their ground state (14 atoms, 3×3×3 k-mesh, spin-polarised): 54 s on 16 vCPUs (AMD EPYC).", "Our DFT code, PBEsol+U single point, 2 runs (14 atoms, spin-polarised): 8 s (4×4×4 k-mesh) and 14 s (6×6×6 k-mesh) on 4 vCPUs (Intel Xeon).", "Our DFT code, PBEsol+U relaxation (14 atoms, 4×4×4 k-mesh, spin-polarised, 4 steps): 28 s on 4 vCPUs (Intel Xeon).", "Our DFT code, PBEsol+U single point with band energies, 3 runs (14 atoms, 6×6×6 k-mesh, spin-polarised): from 15 s (bands at 17 k-points) to 23 s (bands at 33 k-points) on 4 vCPUs (Intel Xeon), summing to 59 s.", "Our DFT code, PBEsol+U DFPT Γ-point phonons, permittivity and Born charges with their ground state (14 atoms, 5×5×5 k-mesh, 6×6×6 k-mesh for the field's response in a reduced basis, spin-polarised): 1.7 min on 16 vCPUs (AMD EPYC).", "Together these used 1.8 vCPU-hours."]}}